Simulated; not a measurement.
{"material": "amorphous SiO₂/largely crystalline HfO₂ with an oxide layer of 50% V and 50% Y, at 3.6×10¹⁴ cations/cm²", "family": "thinner and thicker dipole layers between amorphous silica and largely crystalline hafnia", "design": {"dopant": "V", "codopant": "Y", "share": 50, "cations": 4}, "added_cations_1e14_per_cm2": {"V": 1.81, "Y": 1.81}, "method": "Learned potentials made this structure. NEP89 quenched the two films, and PET-MAD relaxed them, and then, with every mass set to 25 u, melted the middle of the stack at 5000 K, held it at 3200 K for 4.5 ps, cooled it to 1400 K in 9 ps and then to 100 K, and relaxed it. r²SCAN at 500 eV (PAW, Γ point, dipole correction) then relaxed it for up to 12 steps, towards 0.12 eV/Å. Atoms tagged 0 stayed where the potentials put them, and those tagged 2 moved as one body. The undoped stacks' and crystalline oxides' values were calculated beforehand in the DFT code, with the same PAW files. A threshold shift is the vacuum step of a blank, which is the same stack with a layer of HfO₂, less this stack's. The blank's layer has as many cations as this one. What HSE06 adds to the blank is taken from a blank with eight. No cell was tested for whether bonds still join the silica to the hafnia.", "check_against_measurements": "At this dose the method failed its check. With La, Al and Y, mean shifts from the blank were 0.165 V off, where predicting no shift gives 0.166, though the three came out in the measured order. From the stack with no layer, which wasn't the check's zero, they were 0.05 V off. The measured values were interpolated or scaled from other doses, and the other elements and quantities are unchecked at this one. No measured shift was compared for V. Measured with Y alone, in other stacks: −0.14 V for 0.1 nm of its oxide, and −0.22 V for 0.7 nm (Zheng et al., IEEE Transactions on Electron Devices, 2022).", "limits": "There is no silicon channel, gate metal or fixed charge, and the layer was put at the interface by hand. The potentials have no explicit long-range electrostatics. PET-MAD's energies favour large dipoles more than r²SCAN's do, so it probably exaggerates differences between layers. The slab's free faces can set its gap. The melt's height is fixed by an assumed volume for each oxide, which the added thickness mostly repeats.", "note": "This is one small glass. Its step scatters from glass to glass by 0.6 to 1.2 V, depending on the layer, so only the mean of many is a prediction. A state's shares are as the DFT code divides it among the atoms, and another division would give other shares.", "zero_of_the_shifts": "The blank only adds HfO₂ to HfO₂, which should shift nothing, yet its vacuum step lies 0.21 ± 0.05 V from that of the stack with no layer, for an unknown cause. So the zero of these shifts is unsure by about that much, and those from the blank were mostly more negative than the measured ones. This layer's mean shift is negative from the blank and positive from the stack with no layer, so the calculation doesn't show which way it moves a threshold.", "threshold_shift_of_all_cells_V": {"mean": -0.202, "standard_error": 0.075, "cells": 128, "mean_from_the_stack_with_no_layer": 0.011}, "r2SCAN": {"vacuum_step_hafnia_less_silica_eV": -0.31, "slab_gap_eV": 2.609, "highest_filled_state_shares": {"O": 0.96, "Si": 0.0, "Hf": 0.04, "V": 0.0, "Y": 0.0}, "lowest_empty_state_shares": {"O": 0.28, "Si": 0.0, "Hf": 0.04, "V": 0.68, "Y": 0.0}, "threshold_shift_V": -0.94, "largest_force_left_eV_per_angstrom": 0.942, "dopants": {"V": {"effective_coordination_number": 3.81, "oxygen_bond_angstrom": 1.706, "share_of_its_oxygens_on_Si": 0.0, "share_of_its_oxygens_on_Hf": 0.88}, "Y": {"effective_coordination_number": 4.73, "oxygen_bond_angstrom": 2.235, "share_of_its_oxygens_on_Si": 0.91, "share_of_its_oxygens_on_Hf": 0.27}}, "Si_O_Si_bridges": 40, "oxygens_on_one_Si": 16, "O_O_bonds": 0}, "structure_from_the_learned_potentials": {"cell_angstrom": [10.5, 10.5, 28.0], "elements": "O O Si O O O O O O Si Si Si Si O O Si O Si O O O Si Si O O Si O O Si O O O O Si O Si Si O O Si O O O O O O O O Si O O O Si O O O O Si Si Si Si O Si Si O O O O O Si O O Hf O O Hf O Hf Hf O O O Hf Hf O O Hf O Hf O Hf O O O Hf O Hf O O O O O Hf O O O O O O O O O O O O O O O O Hf O O Hf Hf O O O Hf O O Hf Hf O O O Hf O O Hf Hf O Hf Hf Hf O O O O V O Y O O Y O V", "tags": "110010010100100011101110111010101001111001101001011001010110000100111010212121212121211122222212111112212222111211112111111211222211222212212122111111111111", "positions_angstrom": [[9.425, 5.295, 13.865], [4.682, 8.693, 9.88], [0.344, 5.976, 6.171], [9.718, 9.804, 5.36], [4.009, 1.758, 9.713], [4.152, 6.838, 7.858], [7.251, 0.693, 5.244], [0.053, 4.804, 11.465], [0.529, 8.757, 7.479], [7.283, 9.521, 13.222], [0.458, 9.596, 8.851], [3.5, 6.407, 6.431], [4.98, 6.432, 12.535], [6.832, 5.11, 6.721], [0.654, 3.058, 7.903], [5.507, 4.121, 6.59], [6.908, 10.291, 9.736], [9.288, 5.386, 12.277], [7.738, 5.547, 9.137], [6.113, 8.684, 7.864], [1.157, 2.604, 10.44], [4.852, 3.161, 9.62], [7.464, 5.656, 10.745], [4.323, 5.068, 5.974], [8.558, 5.702, 16.857], [10.057, 8.641, 14.021], [7.872, 0.577, 13.044], [5.189, 3.599, 8.098], [0.254, 2.114, 9.19], [5.562, 2.706, 5.718], [5.994, 6.09, 11.279], [8.28, 10.356, 7.447], [5.129, 0.208, 11.552], [6.818, 10.139, 8.131], [4.544, 0.043, 5.328], [3.542, 3.788, 12.067], [6.902, 2.607, 16.27], [6.747, 8.81, 11.821], [8.611, 6.624, 11.446], [5.759, 1.071, 5.881], [3.595, 9.379, 7.478], [3.787, 7.382, 12.156], [6.249, 2.999, 10.357], [9.48, 6.137, 7.101], [4.054, 2.288, 12.321], [8.721, 3.647, 7.452], [3.735, 7.748, 5.469], [0.636, 8.886, 10.19], [0.486, 8.895, 5.844], [9.247, 2.014, 9.681], [3.446, 8.003, 15.734], [1.92, 6.02, 6.649], [4.563, 8.34, 8.282], [6.076, 9.464, 14.268], [1.916, 9.595, 5.4], [3.882, 4.2, 10.523], [0.292, 7.362, 5.275], [5.816, 9.531, 10.736], [3.803, 1.102, 11.21], [8.717, 0.44, 5.976], [3.476, 9.358, 5.85], [0.119, 4.393, 5.693], [10.071, 3.192, 6.687], [0.665, 3.335, 11.81], [9.642, 1.796, 5.974], [0.574, 0.648, 8.475], [5.618, 6.684, 14.041], [2.507, 0.224, 11.305], [8.172, 2.937, 15.243], [8.234, 5.179, 7.588], [0.47, 7.826, 13.013], [5.866, 0.78, 7.477], [6.669, 5.939, 21.229], [1.554, 10.124, 16.801], [4.92, 7.053, 20.938], [9.472, 1.388, 14.333], [6.668, 4.566, 22.701], [4.869, 0.137, 18.343], [1.422, 3.276, 22.329], [6.818, 1.034, 16.566], [3.171, 4.567, 22.7], [6.775, 5.927, 19.118], [8.42, 8.526, 22.325], [1.439, 5.343, 18.426], [1.423, 9.781, 20.742], [10.074, 5.798, 19.08], [8.191, 10.337, 17.721], [9.456, 0.75, 16.369], [3.169, 5.939, 21.227], [3.17, 9.816, 22.701], [10.17, 0.693, 21.225], [10.17, 4.569, 22.702], [3.17, 2.126, 22.756], [6.67, 7.376, 22.754], [1.179, 9.488, 18.684], [1.422, 4.53, 20.745], [9.704, 4.418, 15.637], [3.408, 4.596, 16.444], [5.513, 6.382, 16.601], [2.499, 1.9, 16.208], [0.258, 2.721, 15.264], [8.418, 4.531, 20.746], [8.42, 3.275, 22.329], [9.656, 8.922, 18.295], [10.17, 2.127, 22.753], [3.169, 7.375, 22.752], [4.92, 1.804, 20.939], [10.17, 7.378, 22.753], [5.025, 8.56, 18.108], [9.786, 3.394, 17.671], [10.013, 2.454, 12.585], [8.418, 9.78, 20.741], [5.685, 3.36, 15.452], [10.476, 0.735, 18.885], [2.015, 3.757, 12.603], [3.267, 5.932, 19.062], [8.42, 7.055, 20.938], [10.421, 10.238, 13.954], [6.732, 0.408, 19.077], [5.621, 8.438, 15.86], [1.903, 3.271, 18.247], [1.296, 7.523, 18.114], [9.915, 7.261, 17.211], [6.67, 0.69, 21.228], [10.233, 8.084, 15.529], [3.015, 0.149, 19.073], [10.169, 9.819, 22.695], [1.421, 8.526, 22.325], [4.92, 9.777, 20.744], [1.422, 1.807, 20.938], [8.318, 4.585, 18.575], [0.496, 1.819, 17.199], [4.921, 4.528, 20.743], [6.671, 2.126, 22.755], [6.671, 9.817, 22.7], [4.92, 8.523, 22.327], [7.056, 3.411, 17.672], [8.42, 1.806, 20.937], [3.17, 0.69, 21.229], [4.876, 5.084, 15.198], [1.42, 7.056, 20.937], [5.047, 6.676, 18.535], [10.169, 5.941, 21.229], [4.921, 3.274, 22.327], [4.537, 2.193, 17.937], [2.636, 9.893, 14.102], [4.436, 10.24, 16.313], [8.018, 4.365, 11.694], [3.263, 2.979, 17.179], [7.37, 8.814, 16.804], [2.102, 8.764, 12.056], [8.462, 8.552, 13.715], [4.335, 4.881, 13.049], [7.88, 2.092, 11.255], [0.661, 5.517, 16.582], [2.881, 9.593, 15.684]]}, "structure_after_r2SCAN": {"cell_angstrom": [10.5, 10.5, 28.0], "elements": "O O Si O O O O O O Si Si Si Si O O Si O Si O O O Si Si O O Si O O Si O O O O Si O Si Si O O Si O O O O O O O O Si O O O Si O O O O Si Si Si Si O Si Si O O O O O Si O O Hf O O Hf O Hf Hf O O O Hf Hf O O Hf O Hf O Hf O O O Hf O Hf O O O O O Hf O O O O O O O O O O O O O O O O Hf O O Hf Hf O O O Hf O O Hf Hf O O O Hf O O Hf Hf O Hf Hf Hf O O O O V O Y O O Y O V", "tags": "110010010100100011101110111010101001111001101001011001010110000100111010212121212121211122222212111112212222111211112111111211222211222212212122111111111111", "positions_angstrom": [[9.7, 5.11, 13.686], [4.674, 8.689, 9.871], [0.344, 5.976, 6.171], [9.718, 9.804, 5.36], [4.107, 1.672, 9.66], [4.152, 6.838, 7.858], [7.251, 0.693, 5.244], [0.113, 4.787, 11.162], [0.529, 8.757, 7.479], [7.405, 9.363, 13.073], [0.458, 9.596, 8.851], [3.5, 6.407, 6.431], [5.002, 6.353, 12.396], [6.832, 5.11, 6.721], [0.654, 3.058, 7.903], [5.507, 4.121, 6.59], [6.886, 10.32, 9.72], [9.646, 5.686, 12.145], [7.754, 5.522, 9.111], [6.113, 8.684, 7.864], [1.275, 2.549, 10.377], [4.898, 3.108, 9.6], [7.542, 5.632, 10.729], [4.323, 5.068, 5.974], [8.908, 5.272, 16.504], [10.113, 8.179, 13.69], [8.116, 0.356, 12.887], [5.189, 3.599, 8.098], [0.28, 2.113, 9.18], [5.562, 2.706, 5.718], [6.027, 6.054, 11.159], [8.28, 10.356, 7.447], [5.127, 0.146, 11.58], [6.818, 10.139, 8.131], [4.544, 0.043, 5.328], [3.513, 3.732, 11.964], [7.266, 2.224, 15.841], [6.815, 8.725, 11.678], [8.656, 6.702, 11.283], [5.759, 1.071, 5.881], [3.595, 9.379, 7.478], [3.77, 7.282, 12.099], [6.264, 2.99, 10.402], [9.48, 6.137, 7.101], [3.89, 2.198, 12.248], [8.721, 3.647, 7.452], [3.735, 7.748, 5.469], [0.542, 8.848, 10.183], [0.486, 8.895, 5.844], [9.286, 2.056, 9.709], [3.622, 7.809, 15.387], [1.92, 6.02, 6.649], [4.563, 8.34, 8.282], [6.19, 9.314, 14.094], [1.916, 9.595, 5.4], [3.861, 4.125, 10.431], [0.292, 7.362, 5.275], [5.828, 9.519, 10.705], [3.807, 1.003, 11.13], [8.717, 0.44, 5.976], [3.476, 9.358, 5.85], [0.119, 4.393, 5.693], [10.071, 3.192, 6.687], [0.711, 3.367, 11.667], [9.642, 1.796, 5.974], [0.574, 0.648, 8.475], [5.745, 6.542, 13.861], [2.538, 0.064, 11.088], [8.57, 2.526, 14.856], [8.234, 5.179, 7.588], [0.265, 7.175, 12.592], [5.866, 0.78, 7.477], [6.961, 5.497, 20.872], [1.767, 9.756, 16.496], [5.212, 6.61, 20.581], [9.854, 0.966, 14.012], [6.96, 4.124, 22.344], [5.139, -0.335, 18.113], [1.713, 2.833, 21.972], [7.228, 0.666, 16.165], [3.463, 4.124, 22.343], [7.081, 5.497, 18.767], [8.712, 8.083, 21.968], [1.735, 4.859, 18.114], [1.714, 9.338, 20.386], [10.369, 5.364, 18.722], [8.454, 9.915, 17.325], [9.814, 0.269, 15.945], [3.461, 5.497, 20.87], [3.461, 9.374, 22.344], [10.462, 0.25, 20.868], [10.462, 4.126, 22.345], [3.462, 1.683, 22.399], [6.962, 6.933, 22.397], [1.433, 9.044, 18.354], [1.713, 4.088, 20.389], [10.059, 4.004, 15.273], [3.757, 4.075, 16.023], [5.754, 5.972, 16.313], [2.889, 1.357, 15.851], [0.636, 2.27, 14.972], [8.71, 4.088, 20.39], [8.712, 2.833, 21.972], [9.941, 8.486, 17.878], [10.462, 1.685, 22.396], [3.461, 6.933, 22.395], [5.212, 1.362, 20.582], [10.462, 6.936, 22.396], [5.235, 8.117, 17.807], [10.076, 2.934, 17.347], [10.162, 2.387, 12.459], [8.71, 9.338, 20.384], [6.095, 2.983, 14.959], [10.731, 0.296, 18.553], [2.006, 3.866, 12.52], [3.563, 5.456, 18.701], [8.711, 6.613, 20.581], [10.719, 9.674, 13.379], [7.039, -0.015, 18.717], [5.798, 8.069, 15.56], [2.216, 2.812, 17.854], [1.606, 7.096, 17.788], [10.277, 6.812, 16.85], [6.961, 0.247, 20.872], [10.522, 7.681, 15.152], [3.265, -0.242, 18.742], [10.461, 9.376, 22.338], [1.713, 8.083, 21.968], [5.211, 9.335, 20.387], [1.713, 1.365, 20.582], [8.614, 4.162, 18.209], [0.81, 1.372, 16.88], [5.213, 4.086, 20.387], [6.963, 1.683, 22.398], [6.962, 9.374, 22.343], [5.212, 8.081, 21.971], [7.344, 3.06, 17.229], [8.712, 1.364, 20.581], [3.461, 0.248, 20.873], [5.223, 4.704, 14.891], [1.711, 6.613, 20.58], [5.336, 6.238, 18.237], [10.461, 5.498, 20.873], [5.213, 2.832, 21.97], [4.875, 1.764, 17.602], [2.908, 9.813, 13.838], [4.735, 9.916, 16.11], [8.159, 4.45, 11.693], [3.604, 2.487, 16.811], [7.542, 8.433, 16.487], [2.064, 8.701, 11.974], [8.511, 8.314, 13.618], [4.43, 4.766, 12.894], [7.972, 2.241, 11.333], [1.017, 5.064, 16.254], [3.158, 9.429, 15.411]]}, "run_times": ["melt and quench of 2 cells with the learned potential PET-MAD, 64 runs (156 atoms): 1,928 to 7,287 s each on 4 vCPUs (AMD EPYC, Intel Xeon).", "r²SCAN relaxation, 128 runs (156 atoms): 80 to 894 s each on 16 vCPUs (AMD EPYC, Intel Xeon).", "HSE06 single point, 4 runs (156 atoms): 507 to 569 s each on 16 vCPUs (AMD EPYC)."]}